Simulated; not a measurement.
{"series": "Ions by the loss of H from GeH₃₋ₙIₙ, in the gas", "what_changes": "the number of H ligands that I replaces, n", "about": "These values are gathered from the members' own records, and the series may have further members that aren't given here. A pair of members is compared in the methods that have both. The methods disagree on it if two put it in opposite orders, each by more than any stated margin, and it's otherwise too close to tell if one is within that margin. Signs are counted likewise. A percentage is null where the mean size is within the margin. Agreement between methods doesn't show that they're right.", "quantities": [{"quantity": "the threshold at 0 K of dissociative attachment, with the electron on what is lost, in eV", "methods_and_checks": ["A threshold is the least energy that an electron has to bring for the parts at rest, with no barrier or resonance calculated, and a negative one means that the step gives out energy. Single points in PySCF, in a triple-zeta basis with diffuse functions (quadruple zeta for CCSD(T)), on ωB97X-D3(BJ) structures, with a shared spin–orbit shift and, unless the value is vertical, zero-point energy. A member may never have been made. Each ion has the lowest form that any start reached. Other isomers weren't searched for, and may lie lower. Thresholds of attachment aren't checked against measurements."], "members": [{"member": "e⁻ + GeH3 → GeH2 + H⁻", "ωB97M-V": 1.6, "PBE0-D3(BJ)": 1.87, "r²SCAN-D4": 1.93, "B2GP-PLYP-D3(BJ)": 1.9, "CCSD(T)": 1.72}, {"member": "e⁻ + GeH2I → GeHI + H⁻", "ωB97M-V": 1.13, "PBE0-D3(BJ)": 1.36, "r²SCAN-D4": 1.38, "B2GP-PLYP-D3(BJ)": 1.38, "CCSD(T)": 1.23}, {"member": "e⁻ + GeHI2 → GeI2 + H⁻", "ωB97M-V": 0.71, "PBE0-D3(BJ)": 0.9, "r²SCAN-D4": 0.91, "B2GP-PLYP-D3(BJ)": 0.91, "CCSD(T)": 0.78}], "agreement": {"margin": 0.05, "all methods": {"on_each_member's_sign": {"agree": 3, "disagree": 0}, "on_each_pair's_order": {"agree": 3, "disagree": 0}}, "PBE0-D3(BJ) against ωB97M-V": {"on_each_member's_sign": {"agree": 3, "disagree": 0}, "on_each_pair's_order": {"agree": 3, "disagree": 0}, "mean_difference": 0.23, "mean_absolute_difference_as_percent_of_the_mean_size": 20.1, "mean_absolute_difference_in_changes_between_members_as_percent_of_their_mean_size": 9.0}, "r²SCAN-D4 against ωB97M-V": {"on_each_member's_sign": {"agree": 3, "disagree": 0}, "on_each_pair's_order": {"agree": 3, "disagree": 0}, "mean_difference": 0.26, "mean_absolute_difference_as_percent_of_the_mean_size": 22.7, "mean_absolute_difference_in_changes_between_members_as_percent_of_their_mean_size": 14.6}, "B2GP-PLYP-D3(BJ) against ωB97M-V": {"on_each_member's_sign": {"agree": 3, "disagree": 0}, "on_each_pair's_order": {"agree": 3, "disagree": 0}, "mean_difference": 0.25, "mean_absolute_difference_as_percent_of_the_mean_size": 21.8, "mean_absolute_difference_in_changes_between_members_as_percent_of_their_mean_size": 11.2}, "CCSD(T) against ωB97M-V": {"on_each_member's_sign": {"agree": 3, "disagree": 0}, "on_each_pair's_order": {"agree": 3, "disagree": 0}, "mean_difference": 0.0967, "mean_absolute_difference_as_percent_of_the_mean_size": 8.4, "mean_absolute_difference_in_changes_between_members_as_percent_of_their_mean_size": 5.6}}}, {"quantity": "the threshold at 0 K of dissociative ionisation, in eV", "methods_and_checks": ["A threshold is the least energy that an electron has to bring for the parts at rest, with no barrier or resonance calculated, and a negative one means that the step gives out energy. Single points in PySCF, in a triple-zeta basis with diffuse functions (quadruple zeta for CCSD(T)), on ωB97X-D3(BJ) structures, with a shared spin–orbit shift and, unless the value is vertical, zero-point energy. A member may never have been made. Each ion has the lowest form that any start reached. Other isomers weren't searched for, and may lie lower. The check that follows covers only the members that are marked as within it. On 16 measured thresholds of dissociative ionisation (of halomethanes, three hydrides and three carbonyls), ωB97M-V is off by a mean of 0.25 eV (2.1%), which passes the limit of 3% that was set beforehand, as do its trends."], "members": [{"member": "e⁻ + GeH3 → GeH2⁺ (as loosely held pieces) + H + 2 e⁻", "note": "GeH2⁺ has 2 stretched or broken Ge–H bonds (2.19 Å) and 1 new H–H contact at a bonding distance (0.77 Å). Without the long bonds, its pieces are Ge (Hirshfeld charge +0.82) and H2 (Hirshfeld charge +0.18). So this value isn't comparable with an intact ion's.", "ωB97M-V": 11.1, "PBE0-D3(BJ)": 11.25, "r²SCAN-D4": 11.51, "B2GP-PLYP-D3(BJ)": 11.15, "CCSD(T)": 11.33}, {"member": "e⁻ + GeH2I → GeHI⁺ + H + 2 e⁻", "ωB97M-V": 10.83, "PBE0-D3(BJ)": 10.77, "r²SCAN-D4": 10.85, "B2GP-PLYP-D3(BJ)": 10.73, "CCSD(T)": 10.88}, {"member": "e⁻ + GeHI2 → GeI2⁺ (rearranged) + H + 2 e⁻", "note": "GeI2⁺ has 1 new I–I contact at a bonding distance (3.13 Å). So this value isn't comparable with an intact ion's.", "ωB97M-V": 10.38, "PBE0-D3(BJ)": 10.3, "r²SCAN-D4": 10.42, "B2GP-PLYP-D3(BJ)": 10.26, "CCSD(T)": 10.43}], "agreement": {"margin": 0.05, "all methods": {"on_each_member's_sign": {"agree": 3, "disagree": 0}, "on_each_pair's_order": {"agree": 3, "disagree": 0}}, "PBE0-D3(BJ) against ωB97M-V": {"on_each_member's_sign": {"agree": 3, "disagree": 0}, "on_each_pair's_order": {"agree": 3, "disagree": 0}, "mean_difference": 0.00333, "mean_absolute_difference_as_percent_of_the_mean_size": 0.9, "mean_absolute_difference_in_changes_between_members_as_percent_of_their_mean_size": 31.9}, "r²SCAN-D4 against ωB97M-V": {"on_each_member's_sign": {"agree": 3, "disagree": 0}, "on_each_pair's_order": {"agree": 3, "disagree": 0}, "mean_difference": 0.157, "mean_absolute_difference_as_percent_of_the_mean_size": 1.5, "mean_absolute_difference_in_changes_between_members_as_percent_of_their_mean_size": 54.2}, "B2GP-PLYP-D3(BJ) against ωB97M-V": {"on_each_member's_sign": {"agree": 3, "disagree": 0}, "on_each_pair's_order": {"agree": 3, "disagree": 0}, "mean_difference": -0.0567, "mean_absolute_difference_as_percent_of_the_mean_size": 0.8, "mean_absolute_difference_in_changes_between_members_as_percent_of_their_mean_size": 23.6}, "CCSD(T) against ωB97M-V": {"on_each_member's_sign": {"agree": 3, "disagree": 0}, "on_each_pair's_order": {"agree": 3, "disagree": 0}, "mean_difference": 0.11, "mean_absolute_difference_as_percent_of_the_mean_size": 1.0, "mean_absolute_difference_in_changes_between_members_as_percent_of_their_mean_size": 25.0}}}, {"quantity": "the threshold at 0 K of dissociative attachment, with the electron on what remains, in eV", "methods_and_checks": ["A threshold is the least energy that an electron has to bring for the parts at rest, with no barrier or resonance calculated, and a negative one means that the step gives out energy. Single points in PySCF, in a triple-zeta basis with diffuse functions (quadruple zeta for CCSD(T)), on ωB97X-D3(BJ) structures, with a shared spin–orbit shift and, unless the value is vertical, zero-point energy. A member may never have been made. Each ion has the lowest form that any start reached. Other isomers weren't searched for, and may lie lower. Thresholds of attachment aren't checked against measurements."], "members": [{"member": "e⁻ + GeH3 → GeH2⁻ + H", "ωB97M-V": 1.35, "PBE0-D3(BJ)": 1.29, "r²SCAN-D4": 1.31, "B2GP-PLYP-D3(BJ)": 1.38, "CCSD(T)": 1.38}, {"member": "e⁻ + GeH2I → GeHI⁻ + H", "ωB97M-V": 0.37, "PBE0-D3(BJ)": 0.36, "r²SCAN-D4": 0.4, "B2GP-PLYP-D3(BJ)": 0.4, "CCSD(T)": 0.4}, {"member": "e⁻ + GeHI2 → GeI2⁻ + H", "ωB97M-V": -0.43, "PBE0-D3(BJ)": -0.42, "r²SCAN-D4": -0.35, "B2GP-PLYP-D3(BJ)": -0.41, "CCSD(T)": -0.39}], "agreement": {"margin": 0.05, "all methods": {"on_each_member's_sign": {"agree": 3, "disagree": 0}, "on_each_pair's_order": {"agree": 3, "disagree": 0}}, "PBE0-D3(BJ) against ωB97M-V": {"on_each_member's_sign": {"agree": 3, "disagree": 0}, "on_each_pair's_order": {"agree": 3, "disagree": 0}, "mean_difference": -0.02, "mean_absolute_difference_as_percent_of_the_mean_size": 3.7, "mean_absolute_difference_in_changes_between_members_as_percent_of_their_mean_size": 3.9}, "r²SCAN-D4 against ωB97M-V": {"on_each_member's_sign": {"agree": 3, "disagree": 0}, "on_each_pair's_order": {"agree": 3, "disagree": 0}, "mean_difference": 0.0233, "mean_absolute_difference_as_percent_of_the_mean_size": 7.0, "mean_absolute_difference_in_changes_between_members_as_percent_of_their_mean_size": 6.7}, "B2GP-PLYP-D3(BJ) against ωB97M-V": {"on_each_member's_sign": {"agree": 3, "disagree": 0}, "on_each_pair's_order": {"agree": 3, "disagree": 0}, "mean_difference": 0.0267, "mean_absolute_difference_as_percent_of_the_mean_size": 3.7, "mean_absolute_difference_in_changes_between_members_as_percent_of_their_mean_size": 0.6}, "CCSD(T) against ωB97M-V": {"on_each_member's_sign": {"agree": 3, "disagree": 0}, "on_each_pair's_order": {"agree": 3, "disagree": 0}, "mean_difference": 0.0333, "mean_absolute_difference_as_percent_of_the_mean_size": 4.7, "mean_absolute_difference_in_changes_between_members_as_percent_of_their_mean_size": 0.6}}}]}